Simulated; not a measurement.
{"material": "amorphous SiO₂/largely crystalline HfO₂ with an oxide layer of Tl, at 10.9×10¹⁴ cations/cm²", "family": "thinner and thicker dipole layers between amorphous silica and largely crystalline hafnia", "design": {"dopant": "Tl", "codopant": null, "share": 50, "cations": 12}, "added_cations_1e14_per_cm2": {"Tl": 10.88}, "method": "Learned potentials made this structure. NEP89 quenched the two films, and PET-MAD relaxed them, and then, with every mass set to 25 u, melted the middle of the stack at 5000 K, held it at 3200 K for 4.5 ps, cooled it to 1400 K in 9 ps and then to 100 K, and relaxed it. r²SCAN at 500 eV (PAW, Γ point, dipole correction) then relaxed it for up to 12 steps, towards 0.12 eV/Å. Atoms tagged 0 stayed where the potentials put them, and those tagged 2 moved as one body. The undoped stacks' and crystalline oxides' values were calculated beforehand in the DFT code, with the same PAW files. A threshold shift is the vacuum step of a blank, which is the same stack with a layer of HfO₂, less this stack's. The blank's layer has as many cations as this one. What HSE06 adds to the blank is taken from a blank with eight. No cell was tested for whether bonds still join the silica to the hafnia.", "check_against_measurements": "At this dose the method failed its check. With La, Al and Y, mean shifts from the blank were 0.37 V off, where predicting no shift gives 0.29, though the three came out in the measured order. From the stack with no layer, which wasn't the check's zero, they were 0.20 V off. The measured values were interpolated or scaled from other doses, and the other elements and quantities are unchecked at this one. No measured shift was compared for Tl.", "limits": "There is no silicon channel, gate metal or fixed charge, and the layer was put at the interface by hand. The potentials have no explicit long-range electrostatics. PET-MAD's energies favour large dipoles more than r²SCAN's do, so it probably exaggerates differences between layers. The slab's free faces can set its gap. The melt's height is fixed by an assumed volume for each oxide, which the added thickness mostly repeats.", "note": "This is one small glass. Its step scatters from glass to glass by 0.6 to 1.2 V, depending on the layer, so only the mean of many is a prediction. A state's shares are as the DFT code divides it among the atoms, and another division would give other shares.", "zero_of_the_shifts": "The blank only adds HfO₂ to HfO₂, which should shift nothing, yet its vacuum step lies 0.41 ± 0.05 V from that of the stack with no layer, for an unknown cause. So the zero of these shifts is unsure by about that much, and those from the blank were mostly more negative than the measured ones.", "threshold_shift_of_all_cells_V": {"mean": -1.462, "standard_error": 0.076, "cells": 119, "mean_from_the_stack_with_no_layer": -1.042}, "r2SCAN": {"vacuum_step_hafnia_less_silica_eV": 0.262, "slab_gap_eV": 2.894, "highest_filled_state_shares": {"Si": 0.01, "O": 0.58, "Hf": 0.03, "Tl": 0.38}, "lowest_empty_state_shares": {"Si": 0.01, "O": 0.29, "Hf": 0.03, "Tl": 0.67}, "threshold_shift_V": -2.255, "largest_force_left_eV_per_angstrom": 0.117, "dopants": {"Tl": {"effective_coordination_number": 3.24, "oxygen_bond_angstrom": 2.566, "share_of_its_oxygens_on_Si": 0.71, "share_of_its_oxygens_on_Hf": 0.35}}, "Si_O_Si_bridges": 44, "oxygens_on_one_Si": 8, "O_O_bonds": 0}, "structure_from_the_learned_potentials": {"cell_angstrom": [10.5, 10.5, 31.0], "elements": "Si Si Si O O Si O Si O O O O O Si O Si O Si O O O Si O O Si O O O O O Si Si Si O Si Si O Si O O O O Si O Si O O O O O Si Si O O O Si Si O O O Si O O Si O O O O O O O O O O Hf O Hf Hf Hf O O Hf O O O O O O Hf Hf O Hf Hf O O Hf Hf O O Hf Hf Hf O O O Hf O Hf O Hf Hf O O O O O Hf O O Hf O O O O O O O O O O Hf O O O O O Hf O O Hf O O O Hf Tl O Tl Tl O O Tl Tl Tl O Tl Tl O Tl Tl Tl O Tl", "tags": "011111111000010101011101111100100011001111100111110000000001000010010111211122221121122112212122121221212111221211121122111121211211222121222221111111111111111111", "positions_angstrom": [[6.223, 4.49, 6.851], [6.256, 4.6, 9.923], [8.303, 2.538, 10.989], [3.971, 2.898, 12.392], [10.13, 10.158, 15.721], [1.789, 5.883, 10.67], [1.01, 4.805, 9.758], [1.97, 9.874, 13.058], [0.711, 7.049, 11.225], [4.187, 0.811, 6.201], [7.568, 8.087, 6.302], [6.368, 3.982, 8.379], [7.666, 4.291, 6.103], [6.835, 0.862, 14.305], [9.73, 7.758, 7.784], [4.365, 1.339, 12.342], [4.166, 2.169, 8.395], [8.754, 3.026, 14.055], [9.373, 4.705, 8.038], [8.863, 2.623, 12.475], [3.1, 0.564, 13.022], [10.01, 9.369, 17.188], [4.89, 8.663, 6.656], [2.287, 8.8, 14.177], [9.809, 0.417, 14.355], [6.864, 6.081, 10.315], [4.788, 7.489, 11.134], [7.305, 2.431, 14.583], [3.679, 10.112, 8.494], [10.27, 10.38, 7.511], [7.266, 10.256, 9.793], [9.988, 9.17, 8.525], [6.169, 7.696, 7.111], [6.127, 0.39, 8.676], [6.11, 7.619, 10.309], [4.152, 4.5, 12.021], [9.416, 6.224, 5.754], [9.2, 7.764, 6.249], [9.574, 3.052, 10.116], [2.609, 5.104, 11.804], [6.185, 0.226, 15.603], [0.454, 0.027, 13.231], [1.604, 8.219, 10.402], [8.571, 9.499, 9.202], [10.389, 3.931, 9.05], [6.733, 9.106, 10.825], [7.857, 1.049, 10.585], [7.092, 3.561, 10.838], [2.558, 7.036, 9.773], [9.91, 2.022, 14.673], [9.216, 4.729, 6.408], [3.746, 9.859, 6.874], [6.428, 7.874, 8.735], [5.076, 3.48, 6.246], [2.205, 9.547, 6.334], [0.645, 10.102, 6.178], [0.906, 2.618, 6.508], [0.977, 9.071, 9.145], [0.717, 1.18, 5.706], [4.74, 4.513, 10.478], [3.995, 2.358, 6.775], [5.842, 6.102, 6.813], [2.51, 2.918, 6.383], [4.596, 0.791, 9.157], [4.409, 0.903, 10.749], [0.59, 2.769, 8.129], [10.373, 3.712, 5.832], [2.031, 9.328, 11.492], [10.183, 8.895, 5.483], [8.268, 0.111, 13.859], [5.769, 0.942, 13.037], [4.943, 5.238, 13.174], [9.84, 4.648, 23.695], [6.414, 6.051, 19.873], [8.08, 4.77, 20.329], [1.165, 8.558, 21.587], [1.091, 0.512, 23.988], [6.34, 8.421, 25.085], [2.836, 3.174, 25.087], [6.34, 9.895, 23.696], [2.852, 6.096, 19.853], [9.841, 2.165, 21.384], [6.34, 1.922, 23.502], [1.102, 0.766, 21.796], [9.888, 8.842, 19.908], [4.588, 1.878, 25.46], [1.09, 1.883, 25.46], [4.625, 0.769, 21.852], [6.356, 2.162, 21.349], [9.84, 3.176, 25.087], [2.841, 9.898, 23.702], [9.881, 7.454, 21.396], [6.337, 3.173, 25.087], [8.084, 3.3, 21.724], [1.09, 7.131, 25.461], [9.843, 8.425, 25.089], [4.6, 10.01, 20.27], [2.84, 1.925, 23.502], [0.833, 9.954, 17.972], [4.59, 0.511, 23.987], [4.588, 5.759, 23.981], [8.142, 9.959, 20.058], [6.343, 7.171, 23.498], [4.598, 6.027, 21.779], [8.086, 1.878, 25.458], [1.135, 9.999, 20.093], [6.469, 3.558, 19.772], [2.828, 2.196, 21.341], [8.091, 7.128, 25.454], [1.089, 5.764, 23.984], [6.332, 7.422, 21.354], [1.086, 4.325, 25.514], [2.801, 3.57, 19.79], [9.739, 3.579, 19.806], [4.468, 4.74, 17.934], [4.588, 4.319, 25.508], [1.063, 4.787, 20.073], [1.101, 6.037, 21.8], [9.846, 1.927, 23.504], [2.841, 8.423, 25.087], [4.609, 8.572, 21.684], [4.617, 3.274, 21.477], [9.763, 6.074, 19.926], [8.064, 0.742, 21.759], [8.088, 4.32, 25.51], [8.075, 6.038, 21.894], [9.842, 9.897, 23.7], [9.849, 0.86, 19.855], [6.281, 0.843, 19.758], [6.339, 4.645, 23.695], [2.872, 7.418, 21.375], [2.94, 8.834, 19.766], [4.591, 7.126, 25.454], [2.839, 7.174, 23.5], [9.85, 7.177, 23.501], [6.289, 8.858, 19.753], [8.089, 5.76, 23.983], [8.071, 8.533, 21.548], [2.837, 4.647, 23.699], [8.09, 0.509, 23.987], [4.592, 9.568, 25.512], [8.088, 9.569, 25.513], [1.092, 9.573, 25.517], [4.647, 4.764, 19.98], [2.761, 3.141, 17.411], [1.092, 4.902, 18.004], [6.455, 2.118, 17.561], [1.432, 1.412, 10.482], [8.926, 4.558, 14.371], [8.57, 9.827, 17.871], [0.871, 6.867, 14.741], [2.762, 6.615, 17.548], [4.919, 7.688, 13.43], [1.065, 3.29, 21.552], [8.19, 6.264, 12.927], [10.022, 2.173, 17.662], [10.133, 7.813, 16.781], [9.325, 5.698, 17.382], [6.668, 8.65, 16.768], [2.958, 9.896, 16.553], [2.915, 0.822, 19.842], [5.86, 5.112, 15.853]]}, "structure_after_r2SCAN": {"cell_angstrom": [10.5, 10.5, 31.0], "elements": "Si Si Si O O Si O Si O O O O O Si O Si O Si O O O Si O O Si O O O O O Si Si Si O Si Si O Si O O O O Si O Si O O O O O Si Si O O O Si Si O O O Si O O Si O O O O O O O O O O Hf O Hf Hf Hf O O Hf O O O O O O Hf Hf O Hf Hf O O Hf Hf O O Hf Hf Hf O O O Hf O Hf O Hf Hf O O O O O Hf O O Hf O O O O O O O O O O Hf O O O O O Hf O O Hf O O O Hf Tl O Tl Tl O O Tl Tl Tl O Tl Tl O Tl Tl Tl O Tl", "tags": "011111111000010101011101111100100011001111100111110000000001000010010111211122221121122112212122121221212111221211121122111121211211222121222221111111111111111111", "positions_angstrom": [[6.223, 4.49, 6.851], [6.254, 4.591, 9.921], [8.292, 2.526, 10.981], [3.981, 2.859, 12.382], [10.151, 9.784, 15.474], [1.824, 5.868, 10.662], [0.996, 4.778, 9.805], [2.016, 9.781, 12.971], [0.793, 7.06, 11.225], [4.187, 0.811, 6.201], [7.568, 8.087, 6.302], [6.368, 3.982, 8.379], [7.666, 4.291, 6.103], [6.876, 0.615, 14.19], [9.73, 7.758, 7.784], [4.363, 1.294, 12.331], [4.166, 2.169, 8.395], [8.787, 2.805, 14.063], [9.373, 4.705, 8.038], [8.886, 2.556, 12.449], [3.08, 0.537, 12.999], [10.12, 9.016, 16.964], [4.89, 8.663, 6.656], [2.317, 8.69, 14.07], [9.823, 0.171, 14.192], [6.841, 6.072, 10.299], [4.755, 7.477, 11.098], [7.348, 2.163, 14.548], [3.679, 10.112, 8.494], [10.27, 10.38, 7.511], [7.256, 10.243, 9.791], [9.988, 9.17, 8.525], [6.169, 7.696, 7.111], [6.127, 0.39, 8.676], [6.097, 7.608, 10.308], [4.193, 4.453, 11.988], [9.416, 6.224, 5.754], [9.2, 7.764, 6.249], [9.54, 3.053, 10.086], [2.662, 5.097, 11.79], [6.271, -0.15, 15.436], [0.472, -0.127, 13.042], [1.666, 8.196, 10.346], [8.571, 9.499, 9.202], [10.389, 3.931, 9.05], [6.72, 9.094, 10.818], [7.837, 1.048, 10.563], [7.09, 3.566, 10.855], [2.561, 6.982, 9.681], [9.941, 1.756, 14.587], [9.216, 4.729, 6.408], [3.746, 9.859, 6.874], [6.428, 7.874, 8.735], [5.076, 3.48, 6.246], [2.205, 9.547, 6.334], [0.645, 10.102, 6.178], [0.906, 2.618, 6.508], [0.977, 9.071, 9.145], [0.717, 1.18, 5.706], [4.728, 4.457, 10.428], [3.995, 2.358, 6.775], [5.842, 6.102, 6.813], [2.51, 2.918, 6.383], [4.596, 0.791, 9.157], [4.391, 0.892, 10.735], [0.59, 2.769, 8.129], [10.373, 3.712, 5.832], [2.184, 9.297, 11.396], [10.183, 8.895, 5.483], [8.296, -0.086, 13.642], [5.76, 0.834, 12.98], [5.065, 5.171, 13.088], [10.031, 4.26, 23.466], [6.597, 5.664, 19.641], [8.264, 4.382, 20.113], [1.343, 8.182, 21.355], [1.282, 0.125, 23.759], [6.531, 8.033, 24.856], [3.027, 2.787, 24.858], [6.531, 9.507, 23.466], [3.034, 5.708, 19.637], [10.031, 1.786, 21.172], [6.53, 1.535, 23.273], [1.293, 0.382, 21.559], [10.06, 8.455, 19.679], [4.779, 1.49, 25.231], [1.281, 1.495, 25.231], [4.804, 0.383, 21.615], [6.54, 1.775, 21.138], [10.03, 2.789, 24.858], [3.032, 9.51, 23.472], [10.059, 7.073, 21.172], [6.528, 2.786, 24.858], [8.269, 2.92, 21.509], [1.281, 6.743, 25.232], [10.034, 8.038, 24.86], [4.774, 9.616, 20.045], [3.031, 1.537, 23.272], [0.965, 9.58, 17.718], [4.78, 0.123, 23.758], [4.778, 5.372, 23.751], [8.317, 9.584, 19.852], [6.534, 6.784, 23.269], [4.789, 5.643, 21.547], [8.276, 1.49, 25.229], [1.307, 9.608, 19.863], [6.641, 3.17, 19.567], [3.009, 1.795, 21.118], [8.282, 6.74, 25.225], [1.28, 5.377, 23.755], [6.519, 7.037, 21.121], [1.277, 3.937, 25.284], [2.987, 3.176, 19.566], [9.932, 3.194, 19.595], [4.626, 4.384, 17.748], [4.779, 3.932, 25.279], [1.251, 4.406, 19.87], [1.296, 5.659, 21.572], [10.037, 1.54, 23.274], [3.031, 8.036, 24.858], [4.792, 8.187, 21.45], [4.793, 2.887, 21.271], [9.958, 5.687, 19.721], [8.252, 0.367, 21.532], [8.279, 3.933, 25.28], [8.255, 5.663, 21.66], [10.033, 9.51, 23.471], [10.039, 0.477, 19.641], [6.464, 0.454, 19.543], [6.53, 4.257, 23.466], [3.046, 7.041, 21.153], [3.112, 8.438, 19.529], [4.782, 6.738, 25.224], [3.029, 6.787, 23.271], [10.041, 6.789, 23.272], [6.467, 8.465, 19.504], [8.279, 5.372, 23.753], [8.244, 8.157, 21.321], [3.027, 4.26, 23.469], [8.28, 0.122, 23.758], [4.783, 9.18, 25.283], [8.279, 9.182, 25.284], [1.283, 9.186, 25.288], [4.815, 4.38, 19.815], [2.883, 2.76, 17.195], [1.264, 4.556, 17.778], [6.411, 1.77, 17.389], [1.39, 1.487, 10.674], [8.949, 4.318, 14.454], [8.706, 9.503, 17.675], [0.878, 6.647, 14.514], [2.896, 6.271, 17.33], [4.805, 7.675, 13.444], [1.256, 2.911, 21.333], [7.718, 5.948, 13.194], [10.114, 1.779, 17.503], [10.179, 7.459, 16.558], [9.475, 5.293, 17.211], [6.857, 8.286, 16.662], [3.14, 9.608, 16.427], [3.096, 0.434, 19.6], [6.058, 4.955, 16.05]]}, "run_times": ["melt and quench of 2 cells with the learned potential PET-MAD, 64 runs (162 atoms): 2,665 to 5,609 s each on 4 vCPUs (AMD EPYC, Intel Xeon).", "r²SCAN relaxation, 119 runs (162 atoms): 107 to 829 s each on 16 vCPUs (AMD EPYC, Intel Xeon).", "HSE06 single point, 4 runs (162 atoms): 426 to 900 s each on 16 vCPUs (AMD EPYC, Intel Xeon)."]}